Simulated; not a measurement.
{"formula": "RhH", "space_group": "Fm-3m", "property": "surface energy and work function", "of": {"face": "(1 0 0)", "termination": "RhH, with RhH at 2.01 Å beneath it as cut"}, "method": {"name": "r²SCAN on a slab", "program": "dft", "known_error": "In our r²SCAN tests on four faces of Fe and Ni, work functions were 0.25 to 1.0 eV too low, and Fe's mean surface energy matched measurement; other magnets' are untested."}, "notes": ["The slab was started in the crystal's magnetic order, and no other was tried at the face.", "The surface stress is rough: in our test on one face of a metal, it went from 0.8 to 1.9 N/m with the mesh and the thickness.", "The moments are sizes, for each element's outermost atoms, however deep those lie. Each is within a sphere whose radius is about 0.4 of its atom's shortest bond, so a change in that bond at the face changes the value by that alone.", "The cut breaks 49.5 Rh–Rh (2.84 Å) and 24.8 Rh–H (2.01 Å) bonds per nm², for the two new faces together.", "The slab is bare and stoichiometric. A learned potential (PET-OMat) chose its cut and starting positions, from which r²SCAN relaxed it, with its middle held. A reconstruction may have been missed, and no other thickness was tried.", "The remaining notes are on the crystal's structure and ground state.", "r²SCAN can give a metal moments that are too large, or that the real one lacks, and can choose the wrong order."], "caution": "The crystal's structure or ground state is in some doubt; see the notes after the results.", "values": {"surface_energy_J_per_m2": 1.46, "work_function_eV": 4.94, "tensile_surface_stress_averaged_over_directions_N_per_m": 4.2, "outer_atoms_move_out_from_slab_middle_A": {"Rh": -0.09, "H": 0.2}, "moment_within_spheres_of_topmost_atoms_μB": {"Rh": 0.33}, "their_moment_within_spheres_in_the_crystal_μB": {"Rh": 0.63}}, "structure": {"cell": {"a": 4.02}, "sites": [["Rh", "4a", 0, 0, 0], ["H", "4b", 0.5, 0.5, 0.5]], "relaxed_in": "r²SCAN", "starting_structure": "a calculated one from the Materials Project", "slab": {"atoms": 14, "thickness_A": 14.1, "surface_cell": {"a": 2.84, "b": 2.84, "gamma": 90.0}}}, "ground_state": {"method": "r²SCAN", "program": "dft", "energy_above_hull_meV_per_atom": 73, "magnetic_order": "ferromagnetic"}, "notes_on_the_results": {"notes": ["The remaining notes are on the crystal's structure and ground state.", "The ground state leaves out spin–orbit coupling, which is strong on Rh, and can change or remove the moments, and with them the order and any gap."]}, "run_times": {"this_property": ["The learned potential PET-OMat, first guess at the structure, which DFT may not use (2 atoms): 7 s on 4 vCPUs (Intel Xeon).", "The learned potential PET-OMat, screening and relaxations of candidate slabs, 3 runs (at most 96 atoms): from 23 s (1 face) to 88 s (7 faces) on 16 vCPUs, summing to 2.4 min.", "r²SCAN relaxation in a fixed cell, 5 runs (spin-polarised, cell with vacuum): from 11 s (14 atoms, 169 k-points, 4 steps) to 52 s (32 atoms, 65 k-points, 5 steps) on 16 vCPUs (AMD EPYC), summing to 2.1 min.", "r²SCAN single point, 6 runs (spin-polarised): from 12 s (14 atoms, 361 k-points, cell with vacuum) to 1.8 min (28 atoms, 209 k-points, cell with vacuum) on 16 vCPUs, summing to 4.3 min.", "r²SCAN single point, 4 runs (spin-polarised): from 40 s (2 atoms, 10,108 k-points) to 99 s (4 atoms, 5,852 k-points) on 4 vCPUs (Intel Xeon), summing to 4.5 min.", "Together these used 2.7 vCPU-hours.", "These runs were for 5 cuts of its faces together."]}}